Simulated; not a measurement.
{"formula": "CuCr2O7·2H2O", "space_group": "P2_1/c", "property": "refractive index and optical absorption", "method": {"name": "r²SCAN+rVV10 by independent particles, moved to HSE06's gap, without excitons, local fields, phonons or spin–orbit coupling", "program": "dft", "known_error": "We have no test on magnets, and in our tests on 54 other crystals with direct gaps over 1.2 eV, it missed the refractive index measured below the gap by 3% on average."}, "notes": ["The onsets share the error of HSE06's gap. In our tests on nine magnetic oxides of copper, HSE06's gap was always wider than the measured one, by 1.4 eV on average.", "Coordinates of k are in the reciprocal axes of the conventional cell.", "The remaining notes are on the crystal's structure and ground state.", "Without a U, the gap in r²SCAN+rVV10 of a compound with moments on an open d shell can be several times too narrow.", "r²SCAN+rVV10 can choose the wrong magnetic order, or give one to a crystal that really has none."], "caution": "Some of these results are doubtful; see the notes after them.", "structure": {"cell": {"a": 7.214, "b": 7.464, "c": 13.065, "beta": 106.54}, "sites": [["Cu", "4e", 0.175, 0.1351, 0.3811], ["Cr", "4e", 0.2927, 0.5129, 0.2818], ["Cr", "4e", 0.3227, 0.7477, 0.4876], ["O", "4e", 0.151, 0.124, 0.8252], ["O", "4e", 0.1505, 0.6052, 0.9309], ["O", "4e", 0.1585, 0.6313, 0.1871], ["O", "4e", 0.1755, 0.2219, 0.5216], ["O", "4e", 0.1948, 0.046, 0.2438], ["O", "4e", 0.2287, 0.5921, 0.5396], ["O", "4e", 0.4115, 0.6512, 0.3892], ["O", "4e", 0.452, 0.0924, 0.7437], ["O", "4e", 0.5019, 0.6609, 0.0723], ["H", "4e", 0.0636, 0.1807, 0.5439], ["H", "4e", 0.0943, 0.5429, 0.7131], ["H", "4e", 0.1852, 0.148, 0.0312], ["H", "4e", 0.3203, -0.01, 0.2484]], "relaxed_in": "r²SCAN+rVV10", "starting_structure": "a measured one from the Crystallography Open Database"}, "values": {"refractive_index_at_long_wavelengths": 2.02, "electronic_permittivity": 4.08, "refractive_index_at_589_nm": 2.09, "refractive_index_at_589_nm_by_polarisation": {"at 19° from c": 2.01, "along b": 2.11, "at 35° from a": 2.16}, "birefringence_at_long_wavelengths": 0.121, "birefringence_at_589_nm": 0.148, "abbe_number": 18, "onset_of_direct_absorption_at_1_per_μm_eV": 3.51, "onset_above_band_gap_eV": 0.07, "onset_of_direct_absorption_at_10_per_μm_eV": 3.61, "direct_absorption_at_589_nm_per_μm": 0, "efficiency_of_an_ideal_solar_cell_0.5_μm_thick_by_direct_absorption_percent": 1.1}, "ground_state": {"method": "r²SCAN+rVV10", "program": "dft", "energy_above_hull_meV_per_atom": 0, "magnetic_order": "ferromagnetic", "kind_of_order_is_decided_in_this_method": false}, "notes_on_the_results": {"notes": ["Every transition is moved up by 2.13 eV, which makes the least direct gap 3.51 eV, as in HSE06. The band gap in HSE06 is 3.44 eV, and without phonons nothing is absorbed between the two.", "The transition across r²SCAN+rVV10's least direct gap, at a point near k = (0.5, 0.25, 0), is forbidden or nearly so: its Kane energy 2|p|²/m is under 0.01 eV. The first transition at that point whose mean Kane energy is 1 eV or more lies 1.82 eV higher.", "Some polarisation reaches 1 per μm at 3.51 eV, and at 3.63 eV all of them do, a spread of 0.12 eV. The first polarisation lies at 48° from a and the last at 31° from c, 90° apart.", "Up to 11 eV, the mean ε₂, smoothed by 0.1 eV, has peaks of 0.92 at 3.7 eV, 6.0 at 5.9 eV, 4.4 at 6.7 eV and 3.4 at 9.8 eV.", "The shift exceeds the gap that it corrects, so the strength of the absorption near the edge is uncertain. Where that absorption is strong, the index is uncertain too, even at long wavelengths. In a magnet one shift for all transitions is crude, and those within an ion's own shell, which colour many such crystals, are missing. Local fields would lower the index and the absorption most for light polarised perpendicular to its layers. In our tests on four layered semiconductors, that index less the one within the layers was 0.2 to 0.6 too high, so a large birefringence may be half the real one, and a small one many times too small or of the wrong sign.", "The remaining notes are on the crystal's structure and ground state.", "Its volume ends 7% smaller than in the measured structure from which it began. The calculation leaves out thermal and zero-point expansion.", "The magnetic order is undecided, since the lowest states are too close to rank with confidence."]}, "run_times": {"this_property": ["HSE06 single point with band energies (64 atoms, 12 k-points, bands at 8 k-points, spin-polarised): 2.0 min on 32 vCPUs (AMD EPYC).", "r²SCAN+rVV10 single point with independent-particle optics (64 atoms, 72 k-points, 36-point k-mesh for the optics, 412 bands, k·p interpolation between the k-points, spin-polarised): 2.8 min on 16 vCPUs (AMD EPYC).", "r²SCAN+rVV10 single point with independent-particle optics (64 atoms, 72 k-points, 1 k-point for the optics, 117 empty bands, spin-polarised): 3.8 min on 16 vCPUs (AMD EPYC).", "Together these used 2.8 vCPU-hours."]}}